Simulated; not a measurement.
{"formula": "La3PdIn11", "space_group": "P4/mmm", "property": "electric field gradients and quadrupole couplings", "method": {"name": "r²SCAN", "program": "our DFT code", "known_error": "In our tests on 74 crystals, 83 quadrupole couplings of various elements lay typically 10% from the measured ones, and within 25% four times in five, though small ones can be far off."}, "notes": ["The gradients are for atoms at rest. Vzz is the tensor's principal value of largest size. A coupling is the size of eQVzz/h, for the isotope's tabulated quadrupole moment Q (Stone, IAEA, INDC(NDS)-0833, 2021). A site's number counts its element's sites in the structure's order.", "Spin–orbit coupling is left out, which can move the gradients at and beside In. In our tests it moved some heavy elements' by next to nothing, and Bi's in Bi₂Se₃ by over half.", "The gradient at Pd is what is left of large parts that cancel. In our repeats of gradients over 0.3 × 10²¹ V/m² that passed our other checks, our DFT code's and VASP's sizes differed by over a quarter at 3 of 36 sites of Pd and 12 of 55 of Pt."], "caution": "Some of these results are doubtful; see the notes after them.", "values": {"sites": {"La1": {"Vzz_1e21_V_per_m2": null}, "La2": {"Vzz_1e21_V_per_m2": null}, "Pd": {"Vzz_1e21_V_per_m2": -1.25, "asymmetry": 0.0, "isotope": "105Pd", "quadrupole_coupling_size_MHz": 19.9, "highest_NQR_line_MHz": 5.96}, "In1": {"Vzz_1e21_V_per_m2": 11.7, "asymmetry": 0.0, "Vzz_axis": "along c", "isotope": "115In", "quadrupole_coupling_size_MHz": 218, "highest_NQR_line_MHz": 36.3}, "In2": {"Vzz_1e21_V_per_m2": 9.71, "asymmetry": 0.0, "Vzz_axis": "along c", "isotope": "115In", "quadrupole_coupling_size_MHz": 181, "highest_NQR_line_MHz": 30.2}, "In3": {"Vzz_1e21_V_per_m2": 12.4, "asymmetry": 0.09, "Vzz_axis": "at right angles to c", "isotope": "115In", "quadrupole_coupling_size_MHz": 231, "highest_NQR_line_MHz": 38.4}, "In4": {"Vzz_1e21_V_per_m2": 16.7, "asymmetry": 0.18, "Vzz_axis": "at right angles to c", "isotope": "115In", "quadrupole_coupling_size_MHz": 311, "highest_NQR_line_MHz": 51.7}}}, "structure": {"cell": {"a": 4.767, "c": 17.118}, "sites": [["La", "1a", 0, 0, 0], ["La", "2g", 0, 0, 0.2774], ["Pd", "1b", 0, 0, 0.5], ["In", "1c", 0.5, 0.5, 0], ["In", "2h", 0.5, 0.5, 0.2797], ["In", "4i", 0, 0.5, 0.1381], ["In", "4i", 0, 0.5, 0.4128]], "relaxed_in": "r²SCAN", "starting_structure": "a guess, made by putting other elements into another crystal's structure, and relaxing or resizing it with learned potentials"}, "ground_state": {"method": "r²SCAN", "program": "our DFT code", "energy_above_hull_meV_per_atom": 1, "magnetic_order": "none"}, "notes_on_the_results": {"notes": ["In 10²¹ V/m², Vzz comes out as +0.27 (asymmetry 0.00) at La1 and −0.1 (asymmetry 0.00) at La2. That isn't given as a value, since it changes much with the k-points.", "By Löwdin's projections, In1's p orbital along the axis of Vzz holds 0.54 electrons, and the two across it 0.69 each on average; In3's p orbital along the axis of Vzz holds 0.53 electrons, and the two across it 0.68 each on average; In4's p orbital along the axis of Vzz holds 0.51 electrons, and the two across it 0.71 each on average. These counts move charge from anions to cations, so they compare only between sites with like neighbours, and to about 0.03 electron. In our tests such counts followed large changes of a gradient, but not always those of about 10%.", "At Pd, a coarser mesh of k-points may change the gradient by up to a quarter, or by 0.04 × 10²¹ V/m² where it is small."]}, "run_times": {"this_property": ["Our DFT code, r²SCAN single point with electric field gradients (15 atoms, 484 k-points): 17 s on 16 vCPUs (AMD EPYC).", "Our DFT code, r²SCAN single point with electric field gradients (15 atoms, 256 k-points): 34 s on 4 vCPUs (AMD EPYC).", "Our DFT code, r²SCAN single point (15 atoms, 256 k-points): 60 s on 4 vCPUs (AMD EPYC).", "Together these used 11 vCPU-minutes."]}}